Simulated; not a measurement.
{"formula": "Y8Pd2Au", "space_group": "C2/m", "property": "Mössbauer parameters", "of": {"nucleus": "197Au"}, "method": {"name": "r²SCAN", "program": "dft", "known_error": "Those of linear gold(I) were 11 to 38% too small, and those of square-planar gold(III) up to 1.9 mm/s off, most of all where the measured one is near zero. These runs use the DFT code's usual PAW data, as the ground state did."}, "notes": ["The hyperfine field rests on the calculated magnetic order, leaves out its orbital and dipolar parts, which can be as large, and isn't given as a value. It has hardly been tested at this nucleus, and may be several times off.", "Spin–orbit coupling is left out, which can move the gradients at and beside Au. In our tests it moved some heavy elements' by next to nothing, and Bi's in Bi₂Se₃ by over half.", "The gradients are those of the magnetic state, whose order, uneven filling of the orbitals or slight distortion can give a site a gradient or an asymmetry that the structure's symmetry forbids.", "Where the asymmetry is near 1, the signs and Vzz's axis say little.", "The line was fitted to shifts from −1.47 to +2.45 mm/s, so one outside that range may be further off."], "caution": "The crystal's structure or ground state is in some doubt; see the notes after the results.", "values": {"sites": {"Au": {"isomer_shift_mm_per_s": null, "quadrupole_splitting_mm_per_s": 0.65, "Vzz_1e21_V_per_m2": 5.35, "asymmetry": 0.99, "contact_hyperfine_field_T": null}}}, "structure": {"cell": {"a": 17.877, "b": 5.144, "c": 6.775, "beta": 106.83}, "sites": [["Y", "4i", 0.0916, 0, 0.4577], ["Y", "4i", 0.1721, 0, 0.9879], ["Y", "4i", 0.2969, 0, 0.6658], ["Y", "4i", 0.4658, 0, 0.2133], ["Pd", "4i", 0.32, 0, 0.2729], ["Au", "2a", 0, 0, 0]], "relaxed_in": "r²SCAN", "starting_structure": "a calculated one from the Alexandria database"}, "ground_state": {"method": "r²SCAN", "program": "dft", "energy_above_hull_meV_per_atom": 67, "magnetic_order": "ferromagnetic"}, "notes_on_the_results": {"notes": ["The parameters are for atoms at rest. Velocities are for the γ ray of 77.3 keV. The splitting has the sign of eQVzz, for the ground level's tabulated quadrupole moment Q of +547 mb (Stone, IAEA, INDC(NDS)-0833, 2021).", "At Au the isomer shift comes out as +6.29 mm/s.", "At Au the asymmetry is so near 1 that the quadrupole splitting and Vzz have no sign.", "At Au the calculation gives a contact hyperfine field of +5.0 T, counted as positive along the crystal's net spin moment.", "By Löwdin's projections in the DFT code, Au's d orbitals hold 9.56 electrons, and dxy + dx²−y² − (dxz + dyz)/2 − dz² is 0.00, with z along the axis of Vzz. These counts move charge from anions to cations, so they compare only between sites with like neighbours, and to about 0.03 electron. A positive imbalance makes Vzz more positive, but uneven p orbitals, which aren't counted, often outweigh it.", "The isomer shift is against a source in Pt, from the density at the nucleus by a straight line that is fitted to the measured shifts of 12 sites. It misses those by nearly a fifth of their range, so the shift isn't given as a value.", "The remaining notes are on the crystal's structure and ground state.", "DFT often gives a metal weak moments that the real one lacks, so this one's may not be real."]}, "run_times": {"this_property": ["r²SCAN single point with electric field gradients (11 atoms, 800 k-points, spin-polarised): 6.0 min on 16 vCPUs (Intel Xeon).", "r²SCAN single point with electric field gradients on a coarser k-mesh as a check (11 atoms, 320 k-points, spin-polarised): 2.6 min on 16 vCPUs (Intel Xeon).", "r²SCAN single point (11 atoms, 320 k-points, spin-polarised): 85 s on 16 vCPUs (AMD EPYC).", "Together these used 2.7 vCPU-hours."]}}